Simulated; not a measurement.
{"formula": "BeGeN2", "space_group": "Pna2_1", "property": "point defect", "of": {"defect": "interstitial H"}, "method": {"name": "HSE06 supercell at one k-point, with the atoms held where r²SCAN left them after a search in PBEsol, and corrected for its size", "program": "VASP 6.6.1, with our DFT code for the band gap and the permittivities, and pydefect 0.10.1 for the correction", "known_error": "Hydrogen's levels were 0.09 eV from measured ones on average in eight semiconductors, though in wide gaps it came out deep where a shallow state is also seen."}, "notes": ["Charges from +1 to −1 were calculated, in a supercell of 128 atoms whose images lie 11.3 Å apart. There, at one mean-value k-point, away from Γ, VASP relaxed twelve defect structures with PBEsol, and then, with r²SCAN, the best at each charge that the defect held. A relaxation stops, often at its first step in the second functional, once it is predicted to gain under 4 meV more in the first or 8 meV in the second, and that gain is counted. One that runs out of steps may have up to 50 meV left. The size correction (after Kumagai and Oba) uses a static permittivity of 8.6 to 9.8 by axis.", "Only its likeliest places were calculated, so a lower one may have been missed. Only the nearest neighbours are listed, so longer bonds may be left out.", "The remaining notes are on the crystal's structure and ground state.", "The gap in r²SCAN is typically 20 to 30% too narrow, by our tests."], "caution": "Some of these results are doubtful; see the notes after them.", "values": {"host_band_gap_eV": 5.03, "stable_charges": [1, -1], "transition_levels": [{"charges": "+1/-1", "above_valence_band_eV": 3.31, "below_conduction_band_eV": 1.72}]}, "structure": {"cell": {"a": 5.144, "b": 5.906, "c": 4.838}, "sites": [["Be", "4a", 0.0803, 0.1251, 0], ["Ge", "4a", 0.09, 0.6246, -0.0002], ["N", "4a", 0.0739, 0.1171, 0.366], ["N", "4a", 0.0892, 0.6326, 0.3856]], "relaxed_in": "r²SCAN", "starting_structure": "a calculated one from the Materials Project"}, "ground_state": {"method": "r²SCAN", "program": "our DFT code", "energy_above_hull_meV_per_atom": 0, "magnetic_order": "none"}, "notes_on_the_results": {"notes": ["VASP then ran HSE06 on four of the defect's structures and on the perfect cell, with the atoms held. Those are the states that were stable in r²SCAN or might become so, and the hybrid hasn't tested any other charge. The valence-band top is the perfect cell's highest level, moved by r²SCAN's step from its k-point to the true top, and the gap of 5.0 eV is HSE06's by our DFT code.", "As the Fermi level rises through the gap, the defect's charge goes from +1 to −1. (+1/−1) lies 3.31 eV above the valence-band top and 1.72 eV below the conduction-band bottom. It takes more than one electron at once (negative U), and there the charge 0 lies 1.07 eV higher.", "Counting from the valence-band top, the study from r²SCAN's energies, in the same gap, has (+1/−1) at 3.29 eV.", "At a charge of +1, it has 1 N at 1.01 Å. At a charge of −1, it has 2 Ge at 1.65 to 1.68 Å and 1 Be at 1.84 Å.", "HSE06 often makes so wide a gap too narrow, by a few tenths of an eV or, in the widest, by over 2 eV, so levels may lie further from one edge or both than is given, and one just inside the true gap may be missed."]}, "run_times": {"this_property": ["Our DFT code, r²SCAN single point (16 atoms, 72 k-points): 6 s on 4 vCPUs (AMD EPYC).", "Our DFT code, HSE06 single point (16 atoms, 36 k-points): 20 s on 16 vCPUs (AMD EPYC).", "Our DFT code, r²SCAN single point with band energies (16 atoms, 128 k-points, bands at 4 k-points): 9 s on 4 vCPUs (AMD EPYC).", "Our DFT code, r²SCAN DFPT Γ-point phonons, permittivity and Born charges with their ground state (16 atoms, 72 k-points, further k-points of its own for the field's response): 29 s on 16 vCPUs (AMD EPYC).", "pydefect, finite-size charge corrections, 21 runs: 2 to 6 s each on 4 vCPUs (AMD EPYC), summing to 66 s.", "Its runs, timed or not, include those on the perfect crystal, and the semilocal search for the defect's structures."]}}